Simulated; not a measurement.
{"series": "Loss of I from AlIZ2 as a radical, in the gas", "what_changes": "the ligand Z, which stays", "about": "These values are gathered from the members' own records, and the series may have further members that aren't given here. A pair of members is compared in the methods that have both. The methods disagree on it if two put it in opposite orders, each by more than any stated margin, and it's otherwise too close to tell if one is within that margin. Signs are counted likewise. A percentage is null where the mean size is within the margin. Agreement between methods doesn't show that they're right.", "quantities": [{"quantity": "the reaction's enthalpy at 298 K, in kJ/mol", "methods_and_checks": ["Single points, in Gaussian bases, on PBE0-D3(BJ) structures, with shared vibrational and spin–orbit terms. CCSD(T) is in a triple-zeta basis, with MP2's correction to quadruple zeta. A member may never have been made. The check that follows covers only the members that are marked as within it. On 36 measured main-group bond enthalpies (nearly all to H, halogens or alkyls, and none of them to Ga or In), ωB97M-V is off by a mean of 10 kJ/mol (3.1%), and passes the marks that were set beforehand."], "members": [{"member": "AlH2I (Z = H)", "ωB97M-V": 348.7, "PBE0-D3(BJ)": 344.0, "r²SCAN-D4": 342.7, "ωB97M(2)": 354.8, "CCSD(T)": 351.8}, {"member": "AlMe2I (Z = Me)", "ωB97M-V": 360.7, "PBE0-D3(BJ)": 354.6, "r²SCAN-D4": 352.8, "ωB97M(2)": 366.6, "CCSD(T)": 363.7}, {"member": "AlI3 (Z = I)", "ωB97M-V": 314.8, "PBE0-D3(BJ)": 313.1, "r²SCAN-D4": 309.1, "ωB97M(2)": 324.3, "CCSD(T)": 323.6}], "agreement": {"margin": 4.0, "all methods": {"on_each_member's_sign": {"agree": 3, "disagree": 0}, "on_each_pair's_order": {"agree": 3, "disagree": 0}}, "PBE0-D3(BJ) against ωB97M-V": {"on_each_member's_sign": {"agree": 3, "disagree": 0}, "on_each_pair's_order": {"agree": 3, "disagree": 0}, "mean_difference": -4.17, "mean_absolute_difference_as_percent_of_the_mean_size": 1.2, "mean_absolute_difference_in_changes_between_members_as_percent_of_their_mean_size": 9.6}, "r²SCAN-D4 against ωB97M-V": {"on_each_member's_sign": {"agree": 3, "disagree": 0}, "on_each_pair's_order": {"agree": 3, "disagree": 0}, "mean_difference": -6.53, "mean_absolute_difference_as_percent_of_the_mean_size": 1.9, "mean_absolute_difference_in_changes_between_members_as_percent_of_their_mean_size": 4.8}, "ωB97M(2) against ωB97M-V": {"on_each_member's_sign": {"agree": 3, "disagree": 0}, "on_each_pair's_order": {"agree": 3, "disagree": 0}, "mean_difference": 7.17, "mean_absolute_difference_as_percent_of_the_mean_size": 2.1, "mean_absolute_difference_in_changes_between_members_as_percent_of_their_mean_size": 7.8}, "CCSD(T) against ωB97M-V": {"on_each_member's_sign": {"agree": 3, "disagree": 0}, "on_each_pair's_order": {"agree": 3, "disagree": 0}, "mean_difference": 4.97, "mean_absolute_difference_as_percent_of_the_mean_size": 1.5, "mean_absolute_difference_in_changes_between_members_as_percent_of_their_mean_size": 12.6}}}, {"quantity": "the length of the bond that breaks, in Å", "methods_and_checks": ["Relaxed in PBE0-D3(BJ), in the DFT code. On 33 measured gas-phase bond lengths, PBE0-D3(BJ) is off by a mean of 0.009 Å (0.5%), and passes the marks that were set beforehand."], "members": [{"member": "AlH2I (Z = H)", "PBE0-D3(BJ)": 2.473}, {"member": "AlMe2I (Z = Me)", "PBE0-D3(BJ)": 2.496}, {"member": "AlI3 (Z = I)", "PBE0-D3(BJ)": 2.451}]}]}